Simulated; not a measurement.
{"formula": "Ba3Sb2", "space_group": "P-3m1", "property": "electric field gradients and quadrupole couplings", "method": {"name": "r²SCAN+rVV10", "program": "dft", "known_error": "In our tests on 74 crystals, 83 quadrupole couplings of various elements lay typically 10% from the measured ones, and within 25% four times in five, though small ones can be far off."}, "notes": ["The gradients are for atoms at rest. Vzz is the tensor's principal value of largest size. A coupling is the size of eQVzz/h, for the isotope's tabulated quadrupole moment Q (Stone, IAEA, INDC(NDS)-0833, 2021). A site's number counts its element's sites in the structure's order.", "Spin–orbit coupling is left out, which can move the gradients at and beside Sb. In our tests it moved some heavy elements' by next to nothing, and Bi's in Bi₂Se₃ by over half."], "caution": "The crystal's structure or ground state is in some doubt; see the notes after the results.", "values": {"sites": {"Ba1": {"Vzz_1e21_V_per_m2": 7.29, "asymmetry": 0.0, "isotope": "137Ba", "quadrupole_coupling_size_MHz": 41.6, "highest_NQR_line_MHz": 20.8}, "Ba2": {"Vzz_1e21_V_per_m2": -2.81, "asymmetry": 0.0, "isotope": "137Ba", "quadrupole_coupling_size_MHz": 16.0, "highest_NQR_line_MHz": 8.02}, "Sb": {"Vzz_1e21_V_per_m2": -0.54, "asymmetry": 0.0, "Vzz_axis": "along c (towards a neighbouring Ba)", "isotope": "121Sb", "quadrupole_coupling_size_MHz": 7.09, "highest_NQR_line_MHz": 2.13}}}, "structure": {"cell": {"a": 5.888, "c": 7.326}, "sites": [["Ba", "1a", 0, 0, 0], ["Ba", "2d", "1/3", "2/3", 0.3027], ["Sb", "2d", "1/3", "2/3", 0.7877]], "relaxed_in": "r²SCAN+rVV10", "starting_structure": "a calculated one from the Alexandria database"}, "ground_state": {"method": "r²SCAN+rVV10", "program": "dft", "energy_above_hull_meV_per_atom": 23, "magnetic_order": "none"}, "notes_on_the_results": {"notes": ["By Löwdin's projections, Sb's p orbital along the axis of Vzz holds 1.34 electrons, and the two across it 1.34 each on average. These counts move charge from anions to cations, so they compare only between sites with like neighbours, and to about 0.03 electron. In our tests an imbalance of under 0.2 electron followed the gradient poorly.", "The remaining notes are on the crystal's structure and ground state.", "The crystal's relaxation began in space group C2/m with 15 atoms in the primitive cell, and ended within 0.03 Å of the higher symmetry of space group P-3m1.", "The crystal lies 23 meV per atom above another structure of this formula, one from our own calculations in space group Pnma.", "In r²SCAN+rVV10, a gap as narrow as this crystal's is often half the real one, or less."]}, "run_times": {"this_property": ["r²SCAN+rVV10 single point with electric field gradients (5 atoms, 240 k-points): 11 s on 4 vCPUs (AMD EPYC).", "r²SCAN+rVV10 single point (5 atoms, 240 k-points): 13 s on 4 vCPUs (AMD EPYC).", "Together these used 96 vCPU-seconds."]}}